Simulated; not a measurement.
{"formula": "CuAlGeS4", "space_group": "I-4", "property": "surface energy and band edges", "of": {"face": "(1 1 2)", "terminations": ["half a plane of S, with CuAlGe at 2.25 Å beneath it as cut", "half a plane of S, with CuAlGe at 0.74 Å beneath it as cut"]}, "method": {"name": "r²SCAN on a slab", "program": "dft"}, "notes": ["The cut leaves half of one plane on each side, and a face that ends in a whole plane can have very different values.", "The cut breaks 6.3 Cu–S (2.30 Å), 2.1 Al–S (2.27 Å) and 2.1 Ge–S (2.23 Å) bonds per nm², for the two new faces together.", "The slab's two sides differ, so its energy and stress are their means, and any pair of numbers is in the order of the terminations.", "The slab is bare and stoichiometric. A learned potential (PET-OMat) chose its cut.", "The remaining notes are on the crystal's structure and ground state.", "r²SCAN puts Cu's and Ag's filled d levels too high, so such a compound's gap is typically 0.6 to 1.1 eV too narrow, and can close."], "caution": "Some of these results are doubtful; see the notes after them.", "structure": {"cell": {"a": 5.338, "c": 10.031}, "sites": [["Cu", "2a", 0, 0, 0], ["Al", "2b", 0, 0, 0.5], ["Ge", "2c", 0, 0.5, 0.25], ["S", "8g", 0.2452, 0.2498, 0.3719]], "relaxed_in": "r²SCAN", "starting_structure": "a calculated one, made by putting other elements into a structure from the Materials Project or the Crystallography Open Database and relaxing it with the learned potential PET-OMat", "slab": {"atoms": 42, "thickness_A": 18.1, "surface_cell": {"a": 6.28, "b": 7.55, "gamma": 90.0}}}, "values": {"mean_surface_energy_J_per_m2": null, "ionisation_energy_eV": null, "electron_affinity_eV": null}, "ground_state": {"method": "r²SCAN", "program": "dft", "energy_above_hull_meV_per_atom": 0, "magnetic_order": "none"}, "notes_on_the_results": {"notes": ["As cut, the slab has an electric field inside, from a polar cut or from charge that passes between its sides, and it wasn't relaxed. Another termination of this face needn't have one. Such a field tilts a slab's levels, and makes its energy depend on its thickness. So its figures are unreliable, and none is given as a value."], "on_the_method": {"known_error": "None applies, since it gives no value."}}, "run_times": {"this_property": ["The learned potential PET-OMat, first guess at the structure, which DFT may not use (7 atoms): 11 s on 4 vCPUs (AMD EPYC).", "The learned potential PET-OMat, screening and relaxations of candidate slabs, 5 runs (at most 128 atoms): from 42 s (1 face) to 5.0 min (13 faces) on 16 vCPUs, summing to 9.0 min.", "r²SCAN single point, 23 runs: from 14 s (28 atoms, 16 k-points, cell with vacuum) to 2.9 min (56 atoms, 66 k-points, cell with vacuum) on 16 vCPUs (AMD EPYC), summing to 18 min.", "r²SCAN single point, 9 runs: from 9 s (7 atoms, 80 k-points) to 39 s (28 atoms, 16 k-points, cell with vacuum) on 4 vCPUs (AMD EPYC), summing to 2.6 min.", "r²SCAN relaxation in a fixed cell, 6 runs (cell with vacuum): from 13 s (28 atoms, 9 k-points, 5 steps) to 68 s (84 atoms, 6 k-points, 5 steps) on 16 vCPUs (AMD EPYC), summing to 3.5 min.", "r²SCAN single point with band energies, 3 runs (cell with vacuum): from 44 s (28 atoms, 16 k-points, bands at 38 k-points) to 1.7 min (84 atoms, 6 k-points, bands at 14 k-points) on 16 vCPUs (AMD EPYC), summing to 3.5 min.", "r²SCAN single point with band energies, 2 runs (7 atoms, bands at 1 k-point): 7 s (75 k-points) and 7 s (4×4×4 k-mesh) on 4 vCPUs (AMD EPYC).", "HSE06 single point with band energies (7 atoms, 75 k-points, bands at 5 k-points): 15 s on 16 vCPUs (AMD EPYC).", "HSE06 single point, 3 runs (cell with vacuum): from 34 s (21 atoms, 9 k-points) to 97 s (56 atoms, 4 k-points) on 16 vCPUs (AMD EPYC), summing to 3.7 min.", "Together these used 10 vCPU-hours.", "These runs were for 7 cuts of its faces together."]}}